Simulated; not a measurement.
{"formula": "BaMg5", "space_group": "P6/mmm", "property": "electric field gradients and quadrupole couplings", "method": {"name": "r²SCAN", "program": "dft", "known_error": "In our tests on 74 crystals, 83 quadrupole couplings of various elements lay typically 10% from the measured ones, and within 25% four times in five, though small ones can be far off."}, "notes": ["The gradients are for atoms at rest. Vzz is the tensor's principal value of largest size. A coupling is the size of eQVzz/h, for the isotope's tabulated quadrupole moment Q (Stone, IAEA, INDC(NDS)-0833, 2021). A site's number counts its element's sites in the structure's order."], "caution": "Some of these results are doubtful; see the notes after them.", "structure": {"cell": {"a": 6.32, "c": 5.068}, "sites": [["Ba", "1a", 0, 0, 0], ["Mg", "2c", "1/3", "2/3", 0], ["Mg", "3g", 0.5, 0, 0.5]], "relaxed_in": "r²SCAN", "starting_structure": "a calculated one from the Open Quantum Materials Database"}, "values": {"sites": {"Ba": {"Vzz_1e21_V_per_m2": -1.48, "asymmetry": 0.0, "isotope": "137Ba", "quadrupole_coupling_size_MHz": 8.46, "highest_NQR_line_MHz": 4.23}, "Mg1": {"Vzz_1e21_V_per_m2": -0.97, "asymmetry": 0.0, "Vzz_axis": "along c", "isotope": "25Mg", "quadrupole_coupling_size_MHz": 4.69, "highest_NQR_line_MHz": 1.41}, "Mg2": {"Vzz_1e21_V_per_m2": 0.57, "asymmetry": 0.34, "Vzz_axis": "at right angles to c", "isotope": "25Mg", "quadrupole_coupling_size_MHz": 2.72, "highest_NQR_line_MHz": 0.798}}}, "ground_state": {"method": "r²SCAN", "program": "dft", "energy_above_hull_meV_per_atom": 7, "magnetic_order": "none"}, "notes_on_the_results": {"notes": ["At Ba, a coarser mesh of k-points may change the gradient by up to a quarter, or by 0.04 × 10²¹ V/m² where it is small.", "The remaining notes are on the crystal's structure and ground state.", "Learned potentials relaxed some other structures of this formula and put them higher, and DFT didn't calculate them, so one may still be lower."]}, "run_times": {"this_property": ["r²SCAN single point with electric field gradients (6 atoms, 2,704 k-points): 7 s on 16 vCPUs (AMD EPYC).", "r²SCAN single point with electric field gradients (6 atoms, 1,300 k-points): 14 s on 4 vCPUs (AMD EPYC).", "Together these used 2.8 vCPU-minutes."]}}